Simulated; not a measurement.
{"material": "amorphous Ta₅₀Nb₃₀Bi₂₀ oxide", "nominal_atomic_percent": {"Bi": 6.06, "Nb": 9.09, "O": 69.7, "Ta": 15.15}, "how_its_cells_were_made": "The learned potential PET-MAD-S 1.6 cooled 6 melts of about 99 atoms (starting temperature 4200 to 4400 K) at 92 to 96 K/ps, with its pressure corrected to DFT's, to 45% of their starting temperature, and then to 300 K in a few ps. VASP, in r²SCAN+rVV10 without spin, then relaxed each glass's atoms and volume at 0 K. Springs kept the hot anions from pairing. So fast a quench leaves more disorder than a real glass has, and the composition may really crystallise or unmix.", "cell": "Number 5 of 6. One cell's values scatter about the glass's.", "atoms_in_the_cell": {"Bi": 6, "Nb": 9, "O": 69, "Ta": 15}, "structure": {"method": "A learned potential's quench, last relaxed in r²SCAN+rVV10 by our DFT code.", "cubic_cell_side_angstrom": 11.704, "positions_angstrom": {"Bi": [[6.17, 3.18, 1.24], [6.63, 2.4, 9.08], [10.12, 0.94, 3.29], [1.01, 0.44, 6.94], [11.21, 11.09, 11.63], [9.27, 6.21, 6.27]], "Nb": [[9.94, 0.63, 8.7], [3.07, 2.6, 9.61], [4.09, 2.07, 6.56], [3.02, 7.67, 3.18], [6.82, 10.11, 9.92], [2.47, 4.44, 1.37], [3.68, 7.29, 6.61], [10.95, 7.89, 3.8], [0.84, 4.77, 10.45]], "O": [[2.75, 0.91, 5.58], [11.43, 1.59, 8.28], [8.44, 10.76, 9.27], [1.7, 3.57, 2.83], [9.32, 10.96, 4.32], [9.53, 11.17, 1.39], [1.35, 3.25, 6.04], [3.04, 6.11, 2.12], [1.78, 10.68, 8.29], [3.52, 11.01, 0.81], [8.77, 1.95, 4.65], [11.53, 8.36, 8.8], [10.92, 3.9, 10.63], [7.97, 4.61, 5.69], [11.03, 5.16, 6.72], [5.02, 8.63, 5.96], [4.78, 0.26, 7.07], [1.66, 9.58, 10.81], [9.95, 9.31, 11.35], [8.52, 1.75, 8.31], [0.74, 5.89, 9.0], [2.46, 5.7, 6.87], [3.74, 3.08, 5.03], [6.08, 2.33, 6.23], [5.67, 10.67, 4.62], [4.82, 10.28, 10.68], [6.48, 3.25, 3.39], [4.16, 3.78, 1.38], [2.93, 0.9, 10.49], [7.62, 2.56, 10.96], [2.06, 3.35, 11.34], [10.09, 11.33, 6.97], [0.68, 10.81, 2.11], [7.67, 8.39, 9.85], [4.98, 8.02, 3.13], [10.02, 8.6, 2.39], [10.04, 1.24, 10.68], [2.67, 0.92, 3.01], [3.18, 8.05, 9.7], [4.64, 7.63, 11.55], [4.78, 6.64, 8.01], [1.49, 3.58, 8.88], [2.63, 1.54, 7.99], [7.75, 8.61, 5.16], [4.78, 2.48, 10.62], [5.75, 9.61, 8.36], [9.2, 8.79, 7.53], [8.68, 4.87, 11.51], [0.31, 1.45, 4.41], [4.29, 3.21, 8.14], [7.24, 10.17, 0.06], [6.39, 5.94, 10.23], [1.18, 5.62, 0.37], [2.74, 8.79, 1.49], [2.8, 9.63, 3.85], [10.69, 8.9, 5.32], [5.5, 1.18, 1.1], [10.87, 10.66, 9.43], [2.35, 8.37, 7.21], [1.04, 7.56, 3.48], [9.63, 6.97, 9.83], [3.43, 6.8, 4.81], [9.5, 2.64, 1.49], [8.12, 7.58, 0.7], [3.49, 5.12, 10.19], [10.04, 6.35, 4.31], [7.47, 10.92, 6.61], [6.11, 0.44, 9.87], [7.33, 9.57, 2.62]], "Ta": [[5.68, 10.42, 6.66], [9.41, 2.96, 11.45], [3.45, 9.13, 11.46], [8.13, 6.55, 10.89], [1.55, 9.01, 8.93], [1.04, 4.64, 7.27], [9.72, 8.93, 9.32], [8.63, 9.49, 1.23], [7.32, 3.02, 5.0], [9.11, 10.07, 5.93], [2.0, 2.24, 4.29], [6.27, 9.04, 4.04], [4.57, 6.52, 9.93], [2.45, 10.83, 2.45], [4.66, 0.54, 11.26]]}}, "density": {"method": "The volume that VASP's r²SCAN+rVV10 gave after the learned potential's quench.", "known_error": "It was 4% from the measured density (root mean square) in 45 oxide glasses and dense films.", "g_per_cm3": 6.12}, "thermal_conductivity": {"method": "Calculated by the harmonic theory of Allen and Feldman, in r²SCAN+rVV10 without spin, by our plane-wave PAW DFT code. That relaxed the cell's atoms again at its volume, to 0.003 eV/Å, and found its force constants by perturbation theory, at 500 eV and Γ. They were interpolated to 4×4×4 wavevectors, with the long-ranged forces of the Born charges. A mode's diffusivity sums its couplings to the others by the heat flux, and we gave that sum's delta function a Gaussian's standard deviation of 1 meV, which is four spacings of the lower half of the modes. The modes have Bose–Einstein statistics, and the structure is frozen at every temperature. Anharmonicity, the long free paths of sound waves, any electrons' heat and a film's interfaces are left out.", "known_error": "It usually reads low, and it failed its check on films. For about 55 bulk oxide glasses at room temperature, it gave a median 0.8 of the measured value, and 0.65 to 1.1 for eight in ten. About a quarter of those were measured as diffusivities, which we multiplied by our own heat capacities. For 19 oxide and nitride films the median was 0.8 too, but that range was 0.5 to 1.6, and it predicted the changes between one laboratory's films no better than assuming none. In–Zn and In–Ga–Zn oxides read 0.45 to 0.75, and no oxide of Hf or Zr could be checked. Other temperatures are nearly unchecked, and the cold values can be much lower still, as Si₃N₄'s was at 100 K.", "cautions": ["Some of these results are doubtful; see the notes after them."], "at_300_k_w_per_m_k": 0.549, "along_x_y_and_z_at_300_k_w_per_m_k": [0.531, 0.523, 0.593], "by_temperature_w_per_m_k": {"100 K": 0.305, "150 K": 0.399, "200 K": 0.465, "250 K": 0.513, "300 K": 0.549, "400 K": 0.595, "500 K": 0.622, "600 K": 0.639}, "notes_on_the_results": {"cautions": ["In this cell, some interpolated modes away from Γ are imaginary, and are left out."]}}, "dielectric_response": {"method": "Perturbation theory in r²SCAN+rVV10 by our DFT code, on a shifted 2×2×2 mesh, with the ions' part from the harmonic modes at Γ. One soft mode can dominate that part in a cell.", "known_error": "These weren't themselves checked against measurements. In 356 oxide cells both constants were a median 2% above those of a method in VASP, whose static constant erred by about 25% against measured oxides. That one was 1.6 to 1.8 times too high for five of nine films with much La or Zr, and only 0.4 to 0.6 of the four highest measured constants, those of Nb₂O₅, SrTa₂O₆, LaLuO₃ and a bismuth borate.", "electronic_dielectric_constant": 4.09, "static_dielectric_constant": 18.7, "mean_born_charges_e": {"Bi": 4.32, "Nb": 6.1, "O": -2.44, "Ta": 5.82}}, "run_times": ["r²SCAN+rVV10 relaxation, perturbation theory with a field and Allen–Feldman sums in our DFT code (99 atoms): 998 s on 16 vCPUs (AMD EPYC)."]}